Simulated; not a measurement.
{"series": "Pt(Cp)* → Pt* + (Cp)* (Cp is cyclopentadienyl, C5H5), on the clean faces of conductors", "what_changes": "the face", "about": "These values are gathered from the members' own records, and the series may have further members that aren't given here. A pair of members is compared in the methods that have both. The methods disagree on it if two put it in opposite orders, each by more than any stated margin, and it's otherwise too close to tell if one is within that margin. Signs are counted likewise. A percentage is null where the mean size is within the margin. Agreement between methods doesn't show that they're right.", "quantities": [{"quantity": "the reaction's energy, in eV", "methods_and_checks": ["Plane-wave PAW DFT. rev-vdW-DF2 made the structures and vibrations, from starts that learned potentials proposed, and r²SCAN+rVV10, optB88-vdW and RPBE are single points on those structures. optB88-vdW is close kin to rev-vdW-DF2, so their agreement shows little, and RPBE has no dispersion, so it binds large fragments too weakly. A star marks what is adsorbed. Each fragment is alone in its cell on a clean face, where a film that grows is crowded and rough. Energies are electronic, with no zero-point energy unless they say so. Against 9 binding energies of H, O and small molecules on Ru, Rh and Ir, derived from measurements, the mean absolute error was 0.33 eV (29% of the mean size) in rev-vdW-DF2, 0.49 (43%) in r²SCAN+rVV10, 0.33 (29%) in optB88-vdW and 0.29 (25%) in RPBE. In rev-vdW-DF2, all of them were too strong. RPBE's error is mostly that of NH₃ and two alkanes, which it binds too weakly or not at all. In rev-vdW-DF2, 7 differences between them of over 0.2 eV (0.61 on average) were 25% off, and 100% had the right sign. So rev-vdW-DF2 missed our pass mark (0.2 eV and 25%, with differences under 50% off and 85% right in sign). Trends between faces are barely tested. No measured case had a halogen, a precursor or a large ligand, or was on Mo or a compound. In all 26 whole reactions that were checked against tabulated enthalpies (of metal halides, carbonyls and RuO₄), all four methods put the way from the gaseous precursor to the film too far uphill, by a mean 1.6 to 1.9 eV a molecule (47% to 57% of the mean size). Their spread doesn't show this error, and how it's shared among the steps is unknown."], "members": [{"member": "Pt(111)", "rev-vdW-DF2": 0.04, "r²SCAN+rVV10": -0.16, "optB88-vdW": 0.13, "RPBE": 0.8}, {"member": "PtSi(011)", "rev-vdW-DF2": 0.43, "r²SCAN+rVV10": 0.45, "optB88-vdW": 0.4, "RPBE": 0.38}], "agreement": {"margin": 0.05, "all methods but RPBE": {"on_each_member's_sign": {"agree": 1, "disagree": 1}, "on_each_pair's_order": {"agree": 1, "disagree": 0}}, "all methods": {"on_each_member's_sign": {"agree": 1, "disagree": 1}, "on_each_pair's_order": {"agree": 0, "disagree": 1}}, "r²SCAN+rVV10 against rev-vdW-DF2": {"on_each_member's_sign": {"agree": 1, "disagree": 0, "too_close_to_tell": 1}, "on_each_pair's_order": {"agree": 1, "disagree": 0}, "mean_difference": -0.09, "mean_absolute_difference_as_percent_of_the_mean_size": 46.8, "mean_absolute_difference_in_changes_between_members_as_percent_of_their_mean_size": 56.4}, "optB88-vdW against rev-vdW-DF2": {"on_each_member's_sign": {"agree": 1, "disagree": 0, "too_close_to_tell": 1}, "on_each_pair's_order": {"agree": 1, "disagree": 0}, "mean_difference": 0.03, "mean_absolute_difference_as_percent_of_the_mean_size": 25.5, "mean_absolute_difference_in_changes_between_members_as_percent_of_their_mean_size": 30.8}, "RPBE against rev-vdW-DF2": {"on_each_member's_sign": {"agree": 1, "disagree": 0, "too_close_to_tell": 1}, "on_each_pair's_order": {"agree": 0, "disagree": 1}, "mean_difference": 0.355, "mean_absolute_difference_as_percent_of_the_mean_size": 172.3, "mean_absolute_difference_in_changes_between_members_as_percent_of_their_mean_size": 207.7}}}, {"quantity": "the barrier, as the rise from the reactants to the highest of them, the top and the products, in eV", "methods_and_checks": ["Plane-wave PAW DFT. rev-vdW-DF2 made the structures and vibrations, from starts that learned potentials proposed, and r²SCAN+rVV10, optB88-vdW and RPBE are single points on those structures. optB88-vdW is close kin to rev-vdW-DF2, so their agreement shows little, and RPBE has no dispersion, so it binds large fragments too weakly. A star marks what is adsorbed. Each fragment is alone in its cell on a clean face, where a film that grows is crowded and rough. Energies are electronic, with no zero-point energy unless they say so. Against 15 barriers of small molecules on Ru, Rh, Ir and NiAl, derived from measurements (three are those of functionals that match molecular beams, one of them RPBE), the mean absolute error was 0.41 eV (46% of the mean size) in rev-vdW-DF2, 0.50 (55%) in r²SCAN+rVV10, 0.35 (39%) in optB88-vdW and 0.16 (18%) in RPBE. On average rev-vdW-DF2 put the 7 from the gas 0.56 eV (77%) too low, the 5 splittings on the surface 0.29 eV (31%) too low and the 3 recombinations 0.28 eV (22%) too high. In rev-vdW-DF2, 29 differences between them of over 0.2 eV (0.87 on average) were 58% off, and 86% had the right sign. So rev-vdW-DF2 missed our pass mark (0.2 eV and 25%, with differences under 50% off and 85% right in sign). RPBE met it. Trends between faces are barely tested. No measured case had a halogen, a precursor or a large ligand, or was on Mo or a silicide. In all 26 whole reactions that were checked against tabulated enthalpies (of metal halides, carbonyls and RuO₄), all four methods put the way from the gaseous precursor to the film too far uphill, by a mean 1.6 to 1.9 eV a molecule (47% to 57% of the mean size). Their spread doesn't show this error, and how it's shared among the steps is unknown."], "members": [{"member": "Pt(111)", "rev-vdW-DF2": 0.5, "r²SCAN+rVV10": 0.34, "optB88-vdW": 0.61, "RPBE": 1.34}, {"member": "PtSi(011)", "note": "On a rigid slab the saddle has no imaginary mode, so its lowest one is left out of the rates.", "rev-vdW-DF2": 0.76, "r²SCAN+rVV10": 0.86, "optB88-vdW": 0.57, "RPBE": 0.38}], "agreement": {"margin": 0.05, "all methods but RPBE": {"on_each_member's_sign": {"agree": 2, "disagree": 0}, "on_each_pair's_order": {"agree": 0, "disagree": 0, "too_close_to_tell": 1}}, "all methods": {"on_each_member's_sign": {"agree": 2, "disagree": 0}, "on_each_pair's_order": {"agree": 0, "disagree": 1}}, "r²SCAN+rVV10 against rev-vdW-DF2": {"on_each_member's_sign": {"agree": 2, "disagree": 0}, "on_each_pair's_order": {"agree": 1, "disagree": 0}, "mean_difference": -0.03, "mean_absolute_difference_as_percent_of_the_mean_size": 20.6, "mean_absolute_difference_in_changes_between_members_as_percent_of_their_mean_size": 100.0}, "optB88-vdW against rev-vdW-DF2": {"on_each_member's_sign": {"agree": 2, "disagree": 0}, "on_each_pair's_order": {"agree": 0, "disagree": 0, "too_close_to_tell": 1}, "mean_difference": -0.04, "mean_absolute_difference_as_percent_of_the_mean_size": 23.8, "mean_absolute_difference_in_changes_between_members_as_percent_of_their_mean_size": 115.4}, "RPBE against rev-vdW-DF2": {"on_each_member's_sign": {"agree": 2, "disagree": 0}, "on_each_pair's_order": {"agree": 0, "disagree": 1}, "mean_difference": 0.23, "mean_absolute_difference_as_percent_of_the_mean_size": 96.8, "mean_absolute_difference_in_changes_between_members_as_percent_of_their_mean_size": 469.2}}}]}